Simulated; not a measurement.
{"formula": "SrLa2Au3", "space_group": "P4/mmm", "property": "Mössbauer parameters", "of": {"nucleus": "197Au"}, "method": {"name": "r²SCAN", "program": "dft", "known_error": "Those of linear gold(I) were 11 to 38% too small, and those of square-planar gold(III) up to 1.9 mm/s off, most of all where the measured one is near zero."}, "notes": ["Spin–orbit coupling is left out, which can move the gradients at and beside Au. In our tests it moved some heavy elements' by next to nothing, and Bi's in Bi₂Se₃ by over half.", "The line was fitted to shifts from −1.47 to +2.45 mm/s, so one outside that range may be further off."], "caution": "Some of these results are doubtful; see the notes after them.", "values": {"sites": {"Au1": {"isomer_shift_mm_per_s": null, "quadrupole_splitting_mm_per_s": -0.48, "Vzz_1e21_V_per_m2": -4.49, "asymmetry": 0, "Vzz_axis": "along c (towards a neighbouring Au)"}, "Au2": {"isomer_shift_mm_per_s": null, "quadrupole_splitting_mm_per_s": -0.11}}}, "structure": {"cell": {"a": 3.793, "c": 11.397}, "sites": [["Sr", "1a", 0, 0, 0], ["La", "2g", 0, 0, 0.3331], ["Au", "1d", 0.5, 0.5, 0.5], ["Au", "2h", 0.5, 0.5, 0.1843]], "relaxed_in": "r²SCAN", "starting_structure": "a calculated one from the Alexandria database"}, "ground_state": {"method": "r²SCAN", "program": "dft", "energy_above_hull_meV_per_atom": 46, "magnetic_order": "none"}, "notes_on_the_results": {"notes": ["The parameters are for atoms at rest. Velocities are for the γ ray of 77.3 keV. The splitting has the sign of eQVzz, for the ground level's tabulated quadrupole moment Q of +547 mb (Stone, IAEA, INDC(NDS)-0833, 2021). A site's number counts its element's sites in the structure's order.", "At Au1 the isomer shift comes out as +6.45 mm/s.", "At Au1, a coarser mesh of k-points changes the quadrupole splitting by 0.04 mm/s.", "At Au2 the isomer shift comes out as +6.99 mm/s.", "At Au2, a coarser mesh of k-points changes the quadrupole splitting by 0.04 mm/s.", "So its gradient, in 10²¹ V/m², isn't given as a value: Vzz = −1.05 along c and η = 0.", "By Löwdin's projections in the DFT code, Au1's d orbitals hold 9.61 electrons, and dxy + dx²−y² − (dxz + dyz)/2 − dz² is −0.01, with z along the axis of Vzz; Au2's d orbitals hold 9.63 electrons, and dxy + dx²−y² − (dxz + dyz)/2 − dz² is −0.01, with z along the axis of Vzz. These counts move charge from anions to cations, so they compare only between sites with like neighbours, and to about 0.03 electron. A positive imbalance makes Vzz more positive, but uneven p orbitals, which aren't counted, often outweigh it.", "The isomer shift is against a source in Pt, from the density at the nucleus by a straight line that is fitted to the measured shifts of 12 sites. It misses those by nearly a fifth of their range, so the shift isn't given as a value."]}, "run_times": {"this_property": ["r²SCAN single point with electric field gradients (6 atoms, 2,250 k-points): 39 s on 4 vCPUs (Intel Xeon).", "r²SCAN single point with electric field gradients on a coarser k-mesh as a check (6 atoms, 1,152 k-points): 28 s on 4 vCPUs (Intel Xeon).", "r²SCAN single point (6 atoms, 486 k-points): 17 s on 4 vCPUs (AMD EPYC).", "Together these used 5.6 vCPU-minutes."]}}